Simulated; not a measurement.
{"formula": "Na2LiAgSe2", "space_group": "Ibam", "property": "band gap", "method": {"name": "HSE06, without phonons or spin–orbit coupling, but for the values that name the coupling", "program": "dft", "known_error": "In our tests on 80 compounds of Cu or Ag, HSE06 missed the measured gap by 0.35 eV on average, and was usually too narrow."}, "values": {"band_gap_eV": 1.85, "gap_type": "direct", "valence_top_at": "Γ", "conduction_bottom_at": "Γ", "least_direct_gap_eV": 1.85, "band_gap_with_spin_orbit_eV": 1.82}, "structure": {"cell": {"a": 5.99, "b": 14.08, "c": 5.941}, "sites": [["Na", "8j", 0.2333, 0.3265, 0], ["Li", "4a", 0, 0, 0.25], ["Ag", "4b", 0.5, 0, 0.25], ["Se", "8j", 0.2289, 0.1179, 0]], "relaxed_in": "r²SCAN", "starting_structure": "a calculated one from the Alexandria database"}, "ground_state": {"method": "r²SCAN", "program": "dft", "energy_above_hull_meV_per_atom": 0, "band_gap_eV": 1.47, "magnetic_order": "none"}, "notes_on_the_results": {"notes": ["The gap with spin–orbit coupling is HSE06's, less the 0.03 eV that the coupling takes from the gap in r²SCAN on this structure."]}, "run_times": {"this_property": ["HSE06 single point with band energies (12 atoms, 64 k-points, bands at 2 k-points): 29 s on 16 vCPUs (AMD EPYC).", "r²SCAN+SOC single point with band energies (12 atoms, 36 k-points, with a search for the band edges over many further k-points): 9 s on 16 vCPUs (AMD EPYC).", "Together these used 10 vCPU-minutes.", "Of these, the runs added for a study of the band edges with spin–orbit coupling (methods run: r²SCAN+SOC) used 2.4 vCPU-minutes.", "A calculation may also rest on runs that weren't added for it."]}}